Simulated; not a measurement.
{"material": "amorphous Si₅₂Al₄₈ oxynitride with 18% N", "family": "silicate glasses and oxynitrides", "design": {"base": "Si", "second": "Al", "second_percent": 48, "third": null, "third_percent": 0, "fourth": null, "fourth_percent": 0, "nitrogen": 18}, "nominal_atomic_percent": {"Al": 18.36, "N": 11.12, "O": 50.64, "Si": 19.89}, "method": "The learned potential PET-MAD-S 1.6 cooled 6 melts of about 100 atoms (starting temperature 3500 to 4400 K) at 77 to 96 K/ps, with its pressure corrected to DFT's, to 45% of their starting temperature, and then to 300 K in a few ps. r²SCAN+rVV10 then relaxed each glass's atoms and volume at 0 K. Springs kept the hot anions from pairing. So fast a quench leaves more disorder than a real glass has, and the composition may really crystallise or unmix. VASP then calculated the cells in r²SCAN+rVV10 at one k-point, without spin. A cell counts as relaxed if no force is over 0.15 eV/Å. A learned potential proposes how the ions follow a strain or a field, and directions in which it slides are pinned. That can leave one cell's modulus a fifth too high. The moduli are Voigt's averages, an upper bound. Neighbours are counted within 1.32 times the cation's usual distance to its three nearest anions, and their means are over the cations. The mean bond length averages each kind of bond's median. The formation energy is from the elements' crystals and molecules, whose runs had their own cutoff and k-meshes, with no correction. The electrons' responses are plain r²SCAN's. The spectrum is of independent electrons on a finer mesh, with the empty bands raised by HSE06's shift. Tauc's line is fitted where α is 30,000 to 200,000 per cm, and no gap is given where it ends well below the cells' lowest transitions. The index is at 633 nm, from ε∞ in a finite field, with that spectrum's dispersion.", "check_against_measurements": {"summary": "Against measurements on dense films and bulk glasses of oxides and oxynitrides, this method's mean error, and its root-mean-square error in a change, were: density 1% low and 5% (45 cases); Young's modulus 18% low and 21% (29 cases); index 1% high and 3% (34 cases); dielectric constant κ 3% low and 37% (76 cases); Tauc gap 13% low and 23% (31 cases, and 1 with no value). Over amorphous materials of all sorts, they were 1% high and 2% for 50 bond lengths, and 1% high and 13% for 53 coordination numbers. No formation energy or thermal conductivity was compared.", "properties": {"density": {"bar": "met", "least_change_taken_as_resolved": "12%"}, "Young's modulus": {"bar": "missed, with an error in a change of 21% (23% among films), against a bar of 11% and 64% for predicting no change", "least_change_taken_as_resolved": "26%"}, "refractive index": {"bar": "missed, with an error in a change of 4.1% among films, against a bar of 3.5% and 19% for predicting no change", "least_change_taken_as_resolved": "7%"}, "dielectric constant κ": {"bar": "missed, with an error in a change of 37% (45% among films), against a bar of 15% and 90% for predicting no change", "least_change_taken_as_resolved": "57%"}, "Tauc gap": {"bar": "missed, with an error in a change of 23%, against a bar of 9% and 39% for predicting no change", "least_change_taken_as_resolved": "26%"}, "mean bond length": {"bar": "missed, with an error in a change of 2.7% among films, against a bar of 2% and 22% for predicting no change", "least_change_taken_as_resolved": "4%"}, "mean coordination number": {"bar": "missed, with an error in a change of 13% (15% among films), against a bar of 10% and 69% for predicting no change", "least_change_taken_as_resolved": "17%"}}}, "density_g_per_cm3": {"mean": 2.733, "standard_error": 0.068, "cells": 6}, "youngs_modulus_gpa": {"mean": 121.936, "standard_error": 8.485, "cells": 6}, "refractive_index": {"mean": 1.669, "standard_error": 0.014, "cells": 4}, "static_dielectric_constant": {"mean": 6.82, "standard_error": 0.224, "cells": 4}, "tauc_gap_ev": {"mean": 5.655, "standard_error": 0.055, "cells": 4}, "mean_coordination": {"mean": 4.197, "standard_error": 0.038, "cells": 6}, "mean_bond_length_angstrom": {"mean": 1.738, "standard_error": 0.004, "cells": 6}, "formation_energy_ev_per_atom": {"mean": -2.658, "standard_error": 0.004, "cells": 6}, "reuss_lower_bound_on_youngs_modulus_gpa": 110.666, "neighbours": {"Al": {"N": {"number": 1.0, "median_distance_angstrom": 1.869}, "O": {"number": 3.373, "median_distance_angstrom": 1.814}}, "N": {"Al": {"number": 1.667, "median_distance_angstrom": 1.869}, "Si": {"number": 1.606, "median_distance_angstrom": 1.709}}, "O": {"Al": {"number": 1.22, "median_distance_angstrom": 1.814}, "Si": {"number": 1.23, "median_distance_angstrom": 1.631}}, "Si": {"N": {"number": 0.891, "median_distance_angstrom": 1.709}, "O": {"number": 3.143, "median_distance_angstrom": 1.631}}}, "spectrum": {"note": "Near and below the gap it includes the defect states that so fast a quench leaves.", "photon_energy_ev": [4.7, 5.2, 5.7, 6.2, 6.7, 7.2, 7.7, 8.2, 8.7], "epsilon_2": [0.003, 0.015, 0.041, 0.112, 0.233, 0.396, 0.632, 0.928, 1.325]}, "notes_on_the_results": {"remarks": ["HSE06's highest filled and lowest empty levels at Γ, which may be a defect's, lie 4.57, 4.42, 4.52, 5.06 eV apart in the cells. It puts the six levels on each side of the gap 0.99 eV further apart, on average, than r²SCAN does.", "Tauc's line is fitted to the cells' mean r²SCAN spectrum of independent electrons, raised by that much, where α is 30,000 to 200,000 cm⁻¹. α first reaches 10,000 cm⁻¹ at 5.85 eV and 100,000 cm⁻¹ at 7.50 eV.", "The cells' own indices are 1.655, 1.684, 1.698, 1.638, and those cells' mean density is 2.809 g/cm³."]}, "run_times": ["melt and quench on the learned potential PET-MAD-S 1.6 (with VASP's single points, to correct its pressure), 6 runs (97 to 102 atoms): 6,521 to 7,979 s each on 4 vCPUs (AMD EPYC).", "r²SCAN+rVV10 relaxation in VASP, 6 runs (97 to 102 atoms): 203 to 637 s each on 16 vCPUs (AMD EPYC, Intel Xeon).", "r²SCAN response to a field in VASP, 4 runs (97 to 102 atoms): 725 to 1,443 s each on 16 vCPUs (AMD EPYC).", "r²SCAN+rVV10 force constants in VASP, 4 runs (97 to 102 atoms): 359 to 682 s each on 16 vCPUs (AMD EPYC).", "r²SCAN+rVV10 elastic constants in VASP, 6 runs (97 to 102 atoms): 647 to 1,624 s each on 16 vCPUs (AMD EPYC).", "HSE06 levels in VASP, 4 runs (97 to 102 atoms): 101 to 143 s each on 16 vCPUs (AMD EPYC).", "r²SCAN optical spectrum in VASP, 4 runs (97 to 102 atoms): 434 to 739 s each on 16 vCPUs (AMD EPYC, Intel Xeon)."]}